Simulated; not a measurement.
{"formula": "Yb2SiO4(CO3)", "space_group": "P-1", "property": "relaxed structure and formation energy", "method": {"name": "r²SCAN", "program": "our DFT code", "known_error": "On oxides and halides in our tests, it missed measured formation enthalpies by 0.07 eV per atom and volumes by 1% on average. Its competing phases and elements may have used any of our builds. Put on one zero, their energies agreed within 0.13 meV per atom in nine of ten, but about one magnetic run in fifty ended in another state."}, "notes": ["A learned potential took the relaxation's first steps, and DFT finished it. No distortion of lower symmetry was looked for, except any that an order of spins or orbitals brings, so the crystal may be unstable against one.", "The values with spin–orbit coupling rest on a further run, with no atom moved and the spins started along c. All the others leave it out. In our tests on six compounds, our DFT code and VASP differed by 0.01 eV per atom on average in the coupling's effect on the formation energy.", "The hull is built from a list of measured and predicted phases of these elements, in the same method. Most of those were relaxed by a learned potential and then loosely by DFT, which in a few left the potential's cell as it was.", "A label such as Yb1 counts that element's sites, in the structure's order.", "Our list of phases has no other structure of this formula, so none was compared.", "r²SCAN binds trivalent Yb too weakly, by about 0.6 eV for each Yb atom beyond its usual error, and divalent YbCl₂ by 0.4, in our tests against measurement. It also puts Yb's filled 4f levels too high, which narrows the gap of a compound of divalent Yb or closes it.", "Its gap is called direct or indirect in the zone of the magnetic cell, which is twice as large as the crystal's primitive cell and folds its bands.", "Beside the open 4f shell of trivalent Ce, Eu or Yb, the gap in r²SCAN usually opens at the 4f levels, and was 4 to 8 times too narrow in our tests on five oxides.", "r²SCAN can choose the wrong magnetic order, or give one to a crystal that really has none."], "values": {"formation_energy_eV_per_atom": -2.885, "energy_above_hull_meV_per_atom": 0, "cohesive_energy_eV_per_atom": 6.18, "band_gap_eV": 0.62, "gap_is_direct": false, "least_direct_gap_eV": 0.64, "density_g_per_cm3": 6.79, "volume_Å3_per_atom": 11.08, "magnetic_order": "antiferromagnetic", "kind_of_order_is_decided_in_this_method": true, "net_moment_μB_per_formula_unit": 0.0, "formation_energy_with_spin_orbit_eV_per_atom": -2.906, "band_gap_with_spin_orbit_eV": 0.61, "dimensions_of_bonding": 3, "is_polar": false, "nearest_neighbours_Å": {"C–O": 1.28, "Si–O": 1.61, "Yb–O": 2.2}, "neighbours": {"Yb1": "8 O at 2.24 to 2.46 Å", "Yb2": "8 O (7 at 2.20 to 2.40 and 1 at 2.89 Å)", "Si": "4 O (1 at 1.61, 2 at 1.63 and 1 at 1.66 Å) [SiO₄ tetrahedron, angles 100 to 113°]", "C": "3 O (2 at 1.28 and 1 at 1.29 Å)", "O1 and O5": "1 Si at 1.61 to 1.63 Å and 2 Yb at 2.20 to 2.34 Å", "O2, O4 and O7": "1 C at 1.28 to 1.29 Å and 2 Yb at 2.31 to 2.46 Å", "O3": "1 Si at 1.66 Å and 3 Yb (1 at 2.29, 1 at 2.37 and 1 at 2.41 Å)", "O6": "1 Si at 1.63 Å and 3 Yb (1 at 2.24, 1 at 2.34 and 1 at 2.89 Å)"}, "shortest_distances_of_other_pairs_Å": {"Yb–Si": 3.02, "Yb–C": 3.12, "Yb–Yb": 3.45, "Si–Si": 3.8}, "lowest_mixture_of_other_formulas": [{"formula": "Yb2Si2O7", "space_group": "C2/m", "share_of_atoms": 0.5, "formation_energy_eV_per_atom": -3.295, "structure_is_from": "the Materials Project"}, {"formula": "Yb2O2(CO3)", "space_group": "Cmcm", "share_of_atoms": 0.364, "formation_energy_eV_per_atom": -2.774, "structure_is_by_analogy": true}, {"formula": "CO2", "space_group": "Pa-3", "share_of_atoms": 0.136, "formation_energy_eV_per_atom": -1.365, "structure_is_from": "the Materials Project"}], "energy_above_that_mixture_meV_per_atom": -43}, "structure": {"cell": {"a": 6.397, "b": 6.532, "c": 6.57, "alpha": 95.3, "beta": 116.23, "gamma": 93.2}, "sites": [["Yb", "2i", 0.2483, 0.0833, 0.3009], ["Yb", "2i", 0.2451, 0.3317, 0.8153], ["Si", "2i", 0.2351, 0.8417, 0.7564], ["C", "2i", 0.305, 0.5873, 0.2665], ["O", "2i", 0.0256, 0.2438, 0.4434], ["O", "2i", 0.1553, 0.7141, 0.2505], ["O", "2i", 0.1684, 0.0173, 0.9114], ["O", "2i", 0.233, 0.3991, 0.166], ["O", "2i", 0.3682, 0.6644, 0.9049], ["O", "2i", 0.3915, 0.9642, 0.6578], ["O", "2i", 0.4757, 0.3536, 0.6241]], "relaxed_in": "r²SCAN", "before_relaxation": {"source": "a guess, made by putting other elements into another crystal's structure, and relaxing or resizing it with learned potentials", "space_group": "P-1", "cell": {"a": 6.395, "b": 6.536, "c": 6.578, "alpha": 95.47, "beta": 116.33, "gamma": 93.09}, "sites": [["Yb", "2i", 0.2491, 0.0814, 0.3011], ["Yb", "2i", 0.2496, 0.3265, 0.8176], ["Si", "2i", 0.2329, 0.8386, 0.7544], ["C", "2i", 0.3017, 0.5853, 0.2659], ["O", "2i", 0.0292, 0.2418, 0.4461], ["O", "2i", 0.1487, 0.71, 0.2487], ["O", "2i", 0.17, 0.0139, 0.9134], ["O", "2i", 0.2341, 0.395, 0.1666], ["O", "2i", 0.3651, 0.6606, 0.9016], ["O", "2i", 0.3903, 0.9614, 0.6571], ["O", "2i", 0.4786, 0.3512, 0.6251]]}}, "notes_on_the_results": {"notes": ["Through its 8 O, Yb1 shares a face with 1 Yb, edges with 4 Yb and 1 Si, and corners with 1 Yb, 3 Si and 3 C. Through its 8 O, Yb2 shares a face with 1 Yb, edges with 3 Yb and 1 Si, and corners with 1 Yb, 3 Si and 3 C. Through its 4 O, Si shares edges with 2 Yb, and corners with 6 Yb. Through its 3 O, C shares corners with 6 Yb.", "The formation energy is relative to fcc Yb, diamond Si, graphite and O₂ molecules.", "The relaxed crystal is itself among the listed phases, one built by analogy with a form of Y₂SiCO₇."]}, "run_times": {"relaxation_and_ground_state": ["The learned potential PET-MAD, first guess at the structure, which DFT may not use (22 atoms): 12 s on 4 vCPUs (AMD EPYC).", "Our DFT code, r²SCAN single point, 47 runs (spin-polarised): from 9 s (22 atoms, 60 k-points, light settings) to 70 s (22 atoms, 6×6×6 k-mesh) on 16 vCPUs, summing to 20 min.", "Our DFT code, r²SCAN single point (22 atoms, 48 k-points, light settings): 26 s on 4 vCPUs (Intel Xeon).", "Our DFT code, r²SCAN relaxation, 4 runs (spin-polarised): from 42 s (22 atoms, 80 k-points, 7 steps) to 64 s (22 atoms, 96 k-points, 6 steps) on 16 vCPUs (AMD EPYC), summing to 3.4 min.", "Our DFT code, r²SCAN single point with band energies, 3 runs (44 atoms, spin-polarised): from 25 s (32 k-points, bands at 14 k-points) to 3.3 min (108 k-points, bands at 155 k-points) on 16 vCPUs, summing to 4.8 min.", "Our DFT code, r²SCAN+SOC single point with band energies (44 atoms, 32 k-points, bands at 14 k-points): 2.6 min on 16 vCPUs (AMD EPYC).", "Together these used 8.1 vCPU-hours."]}}